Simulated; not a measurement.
{"formula": "Ba5CrN5", "space_group": "C2/m", "property": "Bader charges", "method": {"name": "r²SCAN+rVV10, with Bader's analysis of the density", "program": "our DFT code", "known_error": "In our tests on over 100 crystals, our DFT code's and VASP's mean charges of an element differed by 0.01 e in the median, and by about 0.3 e at most, in perchlorates, where our DFT code's match a calculation with all the electrons."}, "notes": ["Sites are numbered by element in the order of the structure's list, and are given only where an element's atoms differ by 0.05 e or more.", "A Bader charge is not an oxidation state: in a salt it's usually smaller, and in an alloy it also counts how the atoms share the space.", "Our own script averages the atoms' charges, and gives any maximum of the density on a bond between two like atoms of a non-metal or metalloid to those atoms."], "caution": "The crystal's structure or ground state is in some doubt; see the notes after the results.", "structure": {"cell": {"a": 10.525, "b": 11.675, "c": 9.371, "beta": 111.11}, "sites": [["Ba", "4i", 0.0758, 0, 0.2017], ["Ba", "4i", 0.3364, 0, 0.0064], ["Ba", "4i", 0.3873, 0, 0.6157], ["Ba", "8j", 0.1704, 0.2648, 0.7563], ["Cr", "4g", 0, 0.2425, 0], ["N", "4i", 0.3496, 0, 0.311], ["N", "8j", 0.0588, 0.3282, 0.1621], ["N", "8j", 0.1299, 0.1535, 0.9922]], "relaxed_in": "r²SCAN+rVV10", "starting_structure": "a calculated one from the Materials Project"}, "values": {"mean_charges_e": {"Ba": 1.27, "Cr": 1.73, "N": -1.55}, "charges_of_unlike_sites_e": {"Ba1": 1.25, "Ba2": 1.36, "Ba3": 1.21, "Ba4": 1.26, "N1": -1.78, "N2": -1.5, "N3": -1.48}, "mean_basin_volumes_Å3": {"Ba": 31.7, "Cr": 7.6, "N": 18.0}, "electrons_outside_the_atoms_per_formula_unit": 0.29}, "ground_state": {"method": "r²SCAN+rVV10", "program": "our DFT code", "energy_above_hull_meV_per_atom": 0, "magnetic_order": "none"}, "notes_on_the_results": {"notes": ["The density has maxima away from the nuclei, whose 0.29 electrons per formula unit belong to no atom.", "The basins leave out 5% of the cell, where the density is under 0.001 electrons per bohr³ or belongs to no atom.", "The remaining notes are on the crystal's structure and ground state.", "In r²SCAN+rVV10, a gap as narrow as this crystal's is often half the real one, or less."]}, "run_times": {"this_property": ["Our DFT code, r²SCAN+rVV10 single point with Bader charges (22 atoms, 96 k-points): 26 s on 16 vCPUs (AMD EPYC)."]}}